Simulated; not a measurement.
{"material": "amorphous SiO₂/largely crystalline HfO₂ with an oxide layer of 50% Pm and 50% Sm, at 10.9×10¹⁴ cations/cm²", "family": "thinner and thicker dipole layers between amorphous silica and largely crystalline hafnia", "design": {"dopant": "Pm", "codopant": "Sm", "share": 50, "cations": 12}, "added_cations_1e14_per_cm2": {"Pm": 5.44, "Sm": 5.44}, "method": "Learned potentials made this structure. NEP89 quenched the two films, and PET-MAD relaxed them, and then, with every mass set to 25 u, melted the middle of the stack at 5000 K, held it at 3200 K for 4.5 ps, cooled it to 1400 K in 9 ps and then to 100 K, and relaxed it. r²SCAN in our DFT code at 500 eV (PAW, Γ point, dipole correction) then relaxed it for up to 12 steps, towards 0.12 eV/Å. Atoms tagged 0 stayed where the potentials put them, and those tagged 2 moved as one body. The undoped stacks' and crystalline oxides' values were calculated beforehand in our DFT code, with the same PAW files. A threshold shift is the vacuum step of a blank, which is the same stack with a layer of HfO₂, less this stack's. The learned potential is poor for open 4f shells, so it melted La in place of Pm, and only the DFT relaxation tells the two apart. There Pm is trivalent, with its 4f electrons held in the core, so their levels are left out of the gap. The learned potential is poor for open 4f shells, so it melted Y in place of Sm, and only the DFT relaxation tells the two apart. There Sm is trivalent, with its 4f electrons held in the core, so their levels are left out of the gap. The blank's layer has as many cations as this one. What HSE06 adds to the blank is taken from a blank with eight. No cell was tested for whether bonds still join the silica to the hafnia.", "check_against_measurements": "At this dose the method failed its check. With La, Al and Y, mean shifts from the blank were 0.37 V off, where predicting no shift gives 0.29, though the three came out in the measured order. From the stack with no layer, which wasn't the check's zero, they were 0.20 V off. The measured values were interpolated or scaled from other doses, and the other elements and quantities are unchecked at this one. No measured shift was compared for Pm. No measured shift was compared for Sm.", "limits": "There is no silicon channel, gate metal or fixed charge, and the layer was put at the interface by hand. The potentials have no explicit long-range electrostatics. PET-MAD's energies favour large dipoles more than r²SCAN's do, so it probably exaggerates differences between layers. The slab's free faces can set its gap. The melt's height is fixed by an assumed volume for each oxide, which the added thickness mostly repeats.", "note": "This is one small glass. Its step scatters from glass to glass by 0.6 to 1.2 V, depending on the layer, so only the mean of many is a prediction. A state's shares are as our DFT code divides it among the atoms, and another division would give other shares.", "caution": "Some of these results are doubtful; see the notes after them.", "zero_of_the_shifts": "The blank only adds HfO₂ to HfO₂, which should shift nothing, yet its vacuum step lies 0.41 ± 0.05 V from that of the stack with no layer, for an unknown cause. So the zero of these shifts is unsure by about that much, and those from the blank were mostly more negative than the measured ones.", "threshold_shift_of_all_cells_V": {"mean": -0.766, "standard_error": 0.071, "cells": 128, "mean_from_the_stack_with_no_layer": -0.356}, "r2SCAN": {"vacuum_step_hafnia_less_silica_eV": -1.688, "slab_gap_eV": 3.737, "highest_filled_state_shares": {"O": 0.95, "Si": 0.02, "Hf": 0.0, "Pm": 0.01, "Sm": 0.02}, "lowest_empty_state_shares": {"O": 0.42, "Si": 0.0, "Hf": 0.55, "Pm": 0.01, "Sm": 0.02}, "threshold_shift_V": 0.28, "largest_force_left_eV_per_angstrom": 0.269, "dopants": {"Pm": {"effective_coordination_number": 4.94, "oxygen_bond_angstrom": 2.362, "share_of_its_oxygens_on_Si": 0.48, "share_of_its_oxygens_on_Hf": 0.26}, "Sm": {"effective_coordination_number": 5.78, "oxygen_bond_angstrom": 2.34, "share_of_its_oxygens_on_Si": 0.46, "share_of_its_oxygens_on_Hf": 0.32}}, "Si_O_Si_bridges": 40, "oxygens_on_one_Si": 16, "O_O_bonds": 0}, "structure_from_the_learned_potentials": {"cell_angstrom": [10.5, 10.5, 31.0], "elements": "O O Si O O O O O O O Si O O O Si Si O O Si Si O O Si Si O O Si O Si Si O Si Si Si Si Si O Si Si O Si O Si O O O O O Si O O O O O O Si O O O O O O O Si O O Si O O O O O Hf O O Hf O O O O O Hf Hf Hf O Hf O O O O Hf O O O Hf O O Hf Hf O O O O O O O Hf O O O Hf Hf Hf O O O O O O O O Hf O O O Hf Hf Hf O Hf O Hf O O Hf O O O O Hf Hf Hf O O O O Pm Sm O Pm O O O O O Pm O O Pm Sm Pm O O O Sm O Sm O O Pm O O Sm Sm", "tags": "010111010010110100001001011111000111000000000101000011110111110111111000211212212211112222212211112211211212211121122121221121121222211211221221111111111111111111111111111111", "positions_angstrom": [[8.918, 8.432, 8.506], [3.567, 1.561, 11.368], [9.775, 1.052, 7.272], [7.974, 10.222, 10.162], [9.65, 8.558, 11.058], [5.817, 0.273, 11.242], [4.837, 8.443, 8.104], [0.717, 8.952, 13.019], [6.283, 1.078, 8.72], [0.777, 1.049, 6.685], [4.145, 7.158, 15.89], [5.702, 6.305, 5.676], [0.812, 0.088, 10.938], [4.944, 6.761, 10.131], [7.134, 6.383, 6.548], [9.044, 7.117, 15.378], [3.78, 4.45, 5.421], [2.109, 9.531, 5.56], [1.842, 8.138, 6.402], [5.511, 2.351, 8.074], [4.024, 9.724, 12.616], [2.535, 3.349, 7.375], [4.111, 5.93, 6.072], [7.938, 3.928, 10.563], [6.579, 3.515, 7.852], [8.044, 6.946, 18.398], [0.45, 1.439, 10.073], [9.555, 0.645, 16.576], [10.354, 9.732, 11.911], [8.444, 8.684, 10.007], [4.159, 5.885, 7.695], [8.142, 3.76, 7.574], [2.794, 3.078, 8.944], [3.281, 3.109, 11.8], [1.837, 3.069, 14.544], [1.379, 5.76, 15.738], [8.94, 2.442, 6.973], [2.239, 0.499, 6.258], [9.228, 8.556, 6.916], [8.087, 7.658, 6.146], [5.133, 6.892, 8.539], [8.111, 5.044, 6.549], [3.501, 2.99, 6.11], [4.367, 2.756, 9.143], [4.866, 2.257, 6.6], [10.297, 2.48, 11.063], [2.849, 6.98, 5.753], [6.68, 4.97, 10.488], [3.508, 9.333, 8.434], [3.264, 0.193, 7.54], [6.653, 6.576, 8.09], [2.259, 8.384, 7.971], [7.31, 7.679, 10.549], [1.993, 4.701, 14.675], [4.527, 3.822, 12.516], [4.178, 0.1, 11.28], [0.204, 7.961, 6.458], [2.679, 3.878, 10.437], [7.424, 2.339, 10.719], [6.169, 6.605, 12.59], [4.393, 8.235, 17.088], [2.652, 2.405, 15.824], [8.663, 4.085, 9.085], [6.9, 0.899, 10.203], [3.619, 9.787, 9.978], [8.497, 4.27, 12.036], [6.308, 6.459, 10.998], [1.767, 1.872, 9.243], [1.428, 5.043, 17.185], [9.102, 10.183, 6.663], [2.8, 1.732, 5.328], [9.939, 0.973, 8.892], [10.302, 7.976, 25.246], [3.13, 5.01, 19.98], [4.995, 2.599, 21.637], [6.802, 2.728, 25.248], [4.985, 7.781, 22.027], [1.555, 4.022, 25.62], [3.302, 1.253, 23.859], [5.151, 5.733, 18.409], [10.3, 9.228, 23.662], [3.302, 2.727, 25.246], [4.934, 1.12, 20.094], [10.305, 8.895, 21.599], [0.266, 2.646, 14.743], [8.708, 6.331, 20.139], [8.552, 1.583, 25.672], [3.302, 6.504, 23.86], [6.803, 6.503, 23.86], [8.55, 9.272, 25.62], [8.552, 5.391, 24.147], [10.259, 2.303, 19.862], [10.303, 6.506, 23.856], [1.551, 1.581, 25.67], [1.578, 1.048, 20.268], [10.352, 10.316, 20.212], [1.33, 0.612, 18.229], [10.279, 3.728, 21.536], [3.302, 7.977, 25.247], [5.052, 1.581, 25.672], [1.524, 7.787, 21.88], [8.061, 10.236, 18.869], [10.301, 1.254, 23.86], [3.308, 2.329, 19.664], [1.812, 9.831, 15.398], [5.052, 6.831, 25.672], [4.944, 6.382, 20.241], [6.801, 9.227, 23.664], [10.301, 3.978, 23.666], [8.574, 2.598, 21.802], [6.67, 8.838, 21.627], [8.606, 1.11, 20.344], [6.803, 7.976, 25.247], [6.821, 2.049, 20.024], [1.58, 10.333, 22.013], [5.048, 4.022, 25.621], [8.548, 4.023, 25.622], [7.028, 5.045, 20.041], [6.802, 1.254, 23.86], [5.223, 10.361, 21.753], [8.554, 6.831, 25.672], [5.052, 0.141, 24.147], [8.494, 7.815, 21.519], [1.578, 2.588, 21.654], [3.302, 3.977, 23.662], [3.304, 3.699, 21.513], [6.82, 3.678, 21.521], [1.551, 0.141, 24.145], [5.044, 5.094, 21.9], [5.052, 5.391, 24.148], [5.051, 9.271, 25.62], [8.55, 0.142, 24.147], [6.802, 3.976, 23.664], [10.498, 7.678, 19.826], [3.297, 8.92, 21.57], [1.55, 9.272, 25.618], [1.527, 5.116, 22.021], [8.638, 5.112, 22.011], [3.302, 9.226, 23.663], [10.302, 2.727, 25.248], [1.552, 6.363, 20.411], [1.551, 5.392, 24.148], [1.551, 6.831, 25.672], [3.246, 10.29, 20.057], [9.57, 8.264, 16.46], [2.448, 7.04, 15.655], [0.085, 2.724, 17.272], [6.505, 8.848, 17.772], [8.707, 8.122, 14.139], [6.504, 8.875, 13.58], [2.163, 2.815, 12.985], [7.485, 2.608, 14.325], [4.739, 5.671, 15.836], [7.762, 6.166, 15.65], [9.378, 0.193, 12.853], [3.209, 0.077, 17.017], [6.703, 9.795, 15.708], [10.366, 5.096, 19.995], [6.185, 4.509, 13.869], [9.328, 2.509, 12.995], [3.759, 4.13, 17.515], [5.314, 0.363, 18.244], [5.753, 3.365, 16.771], [10.417, 6.21, 15.204], [7.089, 5.066, 17.492], [6.132, 8.077, 19.852], [10.106, 9.866, 14.857], [8.394, 10.334, 21.93], [4.591, 7.939, 14.539], [7.196, 1.6, 16.433], [3.233, 7.522, 20.042], [8.519, 3.37, 17.458], [2.631, 8.644, 13.806], [10.015, 9.548, 18.127]]}, "structure_after_r2SCAN": {"cell_angstrom": [10.5, 10.5, 31.0], "elements": "O O Si O O O O O O O Si O O O Si Si O O Si Si O O Si Si O O Si O Si Si O Si Si Si Si Si O Si Si O Si O Si O O O O O Si O O O O O O Si O O O O O O O Si O O Si O O O O O Hf O O Hf O O O O O Hf Hf Hf O Hf O O O O Hf O O O Hf O O Hf Hf O O O O O O O Hf O O O Hf Hf Hf O O O O O O O O Hf O O O Hf Hf Hf O Hf O Hf O O Hf O O O O Hf Hf Hf O O O O Pm Sm O Pm O O O O O Pm O O Pm Sm Pm O O O Sm O Sm O O Pm O O Sm Sm", "tags": "010111010010110100001001011111000111000000000101000011110111110111111000211212212211112222212211112211211212211121122121221121121222211211221221111111111111111111111111111111", "positions_angstrom": [[8.918, 8.432, 8.506], [3.597, 1.513, 11.333], [9.775, 1.052, 7.272], [7.955, 10.196, 10.151], [9.764, 8.592, 10.972], [5.797, 0.165, 11.258], [4.837, 8.443, 8.104], [0.726, 9.156, 13.022], [6.283, 1.078, 8.72], [0.777, 1.049, 6.685], [4.543, 6.948, 15.747], [5.702, 6.305, 5.676], [0.847, 0.218, 10.929], [4.973, 6.779, 10.134], [7.134, 6.383, 6.548], [9.21, 6.878, 15.082], [3.78, 4.45, 5.421], [2.109, 9.531, 5.56], [1.842, 8.138, 6.402], [5.511, 2.351, 8.074], [3.946, 9.652, 12.658], [2.535, 3.349, 7.375], [4.111, 5.93, 6.072], [7.918, 3.879, 10.542], [6.579, 3.515, 7.852], [8.256, 6.596, 18.064], [0.434, 1.525, 10.037], [9.639, 0.607, 16.492], [10.383, 9.813, 11.825], [8.484, 8.685, 10.007], [4.159, 5.885, 7.695], [8.142, 3.76, 7.574], [2.794, 3.078, 8.944], [3.316, 3.064, 11.755], [1.99, 3.014, 14.478], [1.621, 5.639, 15.673], [8.94, 2.442, 6.973], [2.239, 0.499, 6.258], [9.228, 8.556, 6.916], [8.087, 7.658, 6.146], [5.133, 6.892, 8.539], [8.111, 5.044, 6.549], [3.501, 2.99, 6.11], [4.367, 2.756, 9.143], [4.866, 2.257, 6.6], [10.254, 2.613, 10.955], [2.849, 6.98, 5.753], [6.664, 4.93, 10.416], [3.508, 9.333, 8.434], [3.264, 0.193, 7.54], [6.653, 6.576, 8.09], [2.259, 8.384, 7.971], [7.375, 7.663, 10.594], [2.328, 4.62, 14.624], [4.567, 3.742, 12.474], [4.134, 0.021, 11.318], [0.204, 7.961, 6.458], [2.685, 3.868, 10.43], [7.382, 2.305, 10.724], [6.214, 6.534, 12.532], [4.925, 7.996, 16.898], [2.85, 2.22, 15.631], [8.663, 4.085, 9.085], [6.864, 0.854, 10.214], [3.592, 9.736, 9.993], [8.377, 4.267, 12.052], [6.351, 6.419, 10.944], [1.759, 1.89, 9.21], [1.398, 4.82, 17.041], [9.102, 10.183, 6.663], [2.8, 1.732, 5.328], [9.939, 0.973, 8.892], [10.508, 7.85, 24.923], [3.238, 4.86, 19.652], [5.191, 2.479, 21.3], [7.007, 2.602, 24.925], [5.204, 7.704, 21.693], [1.76, 3.895, 25.297], [3.507, 1.127, 23.536], [5.203, 5.562, 18.139], [10.506, 9.102, 23.339], [3.507, 2.601, 24.923], [5.166, 1.018, 19.686], [10.501, 8.777, 21.264], [0.405, 2.772, 14.792], [8.857, 6.192, 19.853], [8.758, 1.456, 25.35], [3.507, 6.378, 23.538], [7.008, 6.377, 23.537], [8.756, 9.145, 25.297], [8.758, 5.265, 23.825], [10.507, 2.208, 19.602], [10.508, 6.379, 23.534], [1.756, 1.454, 25.348], [1.815, 0.993, 20.002], [10.647, 10.212, 19.888], [1.573, 0.741, 17.948], [10.479, 3.617, 21.233], [3.508, 7.851, 24.924], [5.257, 1.455, 25.349], [1.721, 7.695, 21.552], [8.329, 10.012, 18.683], [10.507, 1.128, 23.537], [3.529, 2.251, 19.324], [1.713, 9.492, 15.714], [5.258, 6.705, 25.349], [5.181, 6.264, 19.948], [7.006, 9.1, 23.341], [10.506, 3.852, 23.343], [8.794, 2.464, 21.501], [6.902, 8.742, 21.283], [8.856, 0.977, 20.009], [7.009, 7.85, 24.924], [7.05, 1.867, 19.757], [1.837, 10.239, 21.708], [5.253, 3.896, 25.298], [8.754, 3.897, 25.299], [7.139, 4.906, 19.795], [7.008, 1.128, 23.538], [5.443, 10.247, 21.35], [8.76, 6.704, 25.35], [5.257, 0.014, 23.824], [8.726, 7.694, 21.245], [1.804, 2.494, 21.39], [3.507, 3.851, 23.339], [3.522, 3.601, 21.205], [7.025, 3.501, 21.218], [1.756, 0.015, 23.822], [5.188, 4.987, 21.616], [5.257, 5.265, 23.825], [5.256, 9.145, 25.298], [8.756, 0.016, 23.824], [7.007, 3.85, 23.341], [10.678, 7.56, 19.499], [3.506, 8.822, 21.22], [1.755, 9.146, 25.295], [1.726, 5.022, 21.72], [8.818, 4.973, 21.703], [3.507, 9.1, 23.34], [10.507, 2.601, 24.925], [1.734, 6.248, 20.108], [1.756, 5.265, 23.825], [1.756, 6.705, 25.35], [3.435, 10.186, 19.673], [9.349, 8.062, 16.258], [2.839, 6.768, 15.812], [0.143, 2.614, 17.144], [7.058, 8.572, 17.404], [8.711, 7.799, 13.836], [6.5, 8.76, 13.309], [2.149, 2.756, 12.899], [7.536, 2.605, 14.399], [5.234, 5.491, 15.548], [8.209, 5.641, 15.295], [9.261, 0.219, 12.638], [3.37, 0.146, 16.816], [7.209, 9.779, 15.233], [10.533, 4.987, 19.722], [6.356, 4.449, 13.617], [9.414, 2.555, 13.025], [3.816, 3.997, 17.41], [5.542, 0.215, 17.879], [5.664, 2.95, 17.005], [10.848, 6.396, 14.981], [7.16, 4.773, 17.197], [6.512, 7.791, 19.578], [9.693, 9.785, 14.695], [8.646, 10.219, 21.616], [4.72, 7.827, 14.388], [7.26, 1.449, 16.383], [3.442, 7.394, 19.746], [8.55, 3.028, 17.461], [2.529, 8.391, 13.931], [10.528, 9.397, 17.747]]}, "notes_on_the_results": {"known_limit": "Where our DFT code holds a lanthanide's 4f shell in the core, it uses pslibrary's PAW files with an added f projector. That projector was set by agreement with VASP, so a repeat in VASP isn't wholly independent. "}, "run_times": ["melt and quench of 2 cells with the learned potential PET-MAD, 64 runs (174 atoms): 3,325 to 5,804 s each on 4 vCPUs (AMD EPYC, Intel Xeon).", "r²SCAN relaxation in our DFT code, 128 runs (174 atoms): 193 to 1,130 s each on 16 vCPUs (AMD EPYC, Intel Xeon).", "HSE06 single point in our DFT code, 4 runs (174 atoms): 570 to 1,102 s each on 16 vCPUs (AMD EPYC, Intel Xeon)."]}